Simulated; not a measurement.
{"formula": "Tm2ReB6", "space_group": "Pbam", "property": "plasma frequency and Fermi velocity", "method": {"name": "r²SCAN", "program": "Our DFT code and BoltzTraP2 26.3.1", "known_error": "In our tests on 28 metals, its plasma frequencies missed the measured ones by 13% in the median and were mostly too high, most of all in the magnets Fe and FeSn, at 1.7 and 2.6 times the measured."}, "notes": ["BoltzTraP2 interpolated the bands from 650 irreducible k-points. The sums over the Fermi surface are at 300 K, without spin–orbit coupling. The plasma frequency is Drude's, unscreened. All electrons are taken to have one mean free path λ, which isn't calculated. Correlations that make electrons heavier are left out.", "The remaining notes are on the crystal's structure and ground state.", "Tm is calculated as trivalent, with its 4f electrons held in the core, so their moment and levels are left out. Its PAW file is pslibrary's, regenerated with an added f projector that was set by agreement with VASP.", "The ground state's values with spin–orbit coupling are our DFT code's without it, plus the changes that VASP finds in r²SCAN, since our DFT code can't add it with our PAW files that hold 4f electrons in the core."], "values": {"plasma_frequency_eV": 2.39, "rms_fermi_velocity_1e5_m_per_s": 3.58, "resistivity_times_mean_free_path_1e-16_ohm_m2": 33.7, "lowest_plasma_frequency_eV": 1.32, "highest_plasma_frequency_eV": 3.46, "resistivity_times_mean_free_path_along_best_axis_1e-16_ohm_m2": 16.2, "resistivity_times_mean_free_path_along_worst_axis_1e-16_ohm_m2": 108}, "structure": {"cell": {"a": 9.081, "b": 11.433, "c": 3.63}, "sites": [["Tm", "4g", 0.0572, 0.1301, 0], ["Tm", "4g", 0.1767, 0.414, 0], ["Re", "4g", 0.1385, 0.6794, 0], ["B", "4h", 0.0186, 0.2881, 0.5], ["B", "4h", 0.053, 0.5668, 0.5], ["B", "4h", 0.0996, 0.9722, 0.5], ["B", "4h", 0.1305, 0.8151, 0.5], ["B", "4h", 0.2076, 0.2352, 0.5], ["B", "4h", 0.2502, 0.0809, 0.5]], "relaxed_in": "r²SCAN", "starting_structure": "a calculated one from the Materials Project"}, "ground_state": {"method": "r²SCAN", "program": "our DFT code", "energy_above_hull_meV_per_atom": 0, "magnetic_order_without_4f_moments": "none"}, "notes_on_the_results": {"notes": ["The plasma frequency is 3.46 eV along c, 1.85 along a and 1.32 along b, with a root mean square of 2.39. On their own k-mesh, these sums have 0.18 states per eV and atom at the Fermi level.", "The resistivity times λ is 16.2 × 10⁻¹⁶ Ω m² along c, 56.0 along a and 108 along b, with a harmonic mean of 33.7."]}, "run_times": {"this_property": ["Our DFT code, r²SCAN single point with band energies, 7 runs (36 atoms, 144 k-points): from 20 s (bands at 50 k-points) to 61 s (bands at 650 k-points) on 16 vCPUs (AMD EPYC), summing to 4.8 min.", "BoltzTraP2, band interpolation and Boltzmann transport, 4 runs (36 atoms, 8 bands): from 3 s (50 irreducible k-points) to 4 s (650 irreducible k-points) on 4 vCPUs (Intel Xeon), summing to 13 s.", "Together these used 77 vCPU-minutes."]}}